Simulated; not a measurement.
{"formula": "ZnF2", "space_group": "P4_2/mnm", "property": "the electronic and static permittivities, Born charges and optical vibrations at Γ", "method": {"name": "the dielectric response, starting from the crystal as relaxed in revPBE", "program": "our DFT code", "run_in": "revPBE", "as_run": ["Our DFT code calculated the response to a field and the vibrations at Γ by perturbation theory in revPBE, for the relaxed crystal."], "by_quantity": ["birefringence: revPBE, of the electrons alone, at long wavelengths; in size", "refractive index: revPBE, of the electrons alone, at long wavelengths"], "in_general": "Perturbation theory gives the electronic permittivity and, except in most magnets, the Born charges. Where it can't take the ground state's functional, another stands in. Harmonic vibrations give the ions' part. Against measurements, r²SCAN's electronic permittivity was typically 5% off (HSE06's 2%), at worst 31% high or 66% low, and the top frequency 3%. Across 120 crystals, r²SCAN's static permittivity was typically 4% off below 20, and 21% above. Our DFT code gives the electrons' response and force constants. A repeat uses VASP. Our own scripts take slopes where runs give only forces or Berry phases, impose symmetry and sum rules, find the modes, and apply Gonze and Lee's formulas."}, "notes": ["Our DFT code calculated the response to a field and the vibrations at Γ by perturbation theory in revPBE, for the relaxed crystal."], "values": {"electronic_permittivity": 2.53, "static_permittivity": 9.2, "refractive_index": 1.59, "birefringence": 0.037, "lowest_optical_vibration_at_Γ_in_cm⁻¹": 79, "highest_vibration_at_Γ_without_the_longitudinal_shift_in_cm⁻¹": 460, "highest_vibration_at_Γ_with_the_longitudinal_shift_in_cm⁻¹": 460}, "structure": {"cell": {"a": 4.875, "c": 3.196}, "sites": [["Zn", "2a", 0, 0, 0], ["F", "4f", 0.3055, 0.3055, 0]], "relaxed_in": "revPBE", "starting_structure": "a measured one from the Crystallography Open Database"}, "notes_on_the_results": {"notes": ["Electronic permittivity ε∞, with the ions held: 2.49 in the plane of a and b and 2.61 along c, with a mean of 2.53. Well below the gap and above the vibrations, the mean gives a refractive index of 1.590, and the birefringence is 0.037, with the higher index for a field along c.", "Born charges in e, as means over directions: Zn +2.33 (principal values +2.09, +2.44 and +2.47), F −1.17 (principal values −1.57, −1.23 and −0.70).", "Static permittivity, with the ions free and the cell held: 10.1 in the plane of a and b and 7.45 along c, with a mean of 9.23. Of the 6.70 that the ions add to the mean, 3.99 comes from the vibration at 159 cm⁻¹ (kinetic energy 71% F and 29% Zn), 1.62 from that at 260 cm⁻¹ (63% F and 37% Zn) and 0.88 from that at 323 cm⁻¹ (87% F and 13% Zn). The polar vibrations' mean frequency, weighted by what each adds and taken over inverse squares, is 186 cm⁻¹.", "Optical vibrations at Γ, without the longitudinal shift, in cm⁻¹: 79, 113, 159* (×2), 208 (×2), 210* (×2), 239, 260*, 288, 316, 323* (×2), 460. Those marked * are infrared-active. The lowest one's kinetic energy is 100% F, and the highest one's 100% F. With the field that a long polar wave brings, the polar vibrations reach 443 cm⁻¹ at most, so the highest frequency is still the 460 of one that isn't polar."]}, "run_times": {"this_calculation": ["Our DFT code, revPBE DFPT Γ-point phonons, permittivity and Born charges with their ground state (6 atoms, 175 k-points, 288-point k-mesh for the field's response in a reduced basis): 73 s on 4 vCPUs (Intel Xeon)."]}}